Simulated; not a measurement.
{"formula": "Rb3GdI6", "space_group": "C2", "property": "electric field gradients and quadrupole couplings", "method": {"name": "r²SCAN+rVV10", "program": "dft", "known_error": "In our tests on 74 crystals, none a known magnet or with a U, 83 quadrupole couplings lay typically 10% from the measured ones, but small ones can be far off, and in four salts with nearly degenerate d orbitals Fe's Mössbauer splittings were mostly 1.6 to 3 times too large."}, "notes": ["The gradients are for atoms at rest. Vzz is the tensor's principal value of largest size. A coupling is the size of eQVzz/h, for the isotope's tabulated quadrupole moment Q (Stone, IAEA, INDC(NDS)-0833, 2021). A site's number counts its element's sites in the structure's order.", "Spin–orbit coupling is left out, which can move the gradients at and beside Gd and I. In our tests it moved some heavy elements' by next to nothing, and Bi's in Bi₂Se₃ by over half.", "The gradient at Gd is less sure than the known error says: in our tests on three metals, Gd's was 0.4 to 1.6 times the measured one.", "The gradients are those of the magnetic state, whose order, uneven filling of the orbitals or slight distortion can give a site a gradient or an asymmetry that the structure's symmetry forbids. Where it makes a site's atoms differ, the largest is given. An NQR line leaves out the hyperfine field of that order, which would split it.", "The remaining notes are on the crystal's structure and ground state.", "The gap of a halide in r²SCAN+rVV10 is typically 25 to 35% too narrow, by our tests.", "With spin–orbit coupling a gap in r²SCAN+rVV10 is usually too narrow, so it needn't be nearer the real one than the gap without.", "r²SCAN+rVV10 can choose the wrong magnetic order, or give one to a crystal that really has none."], "caution": "Some of these results are doubtful; see the notes after them.", "values": {"sites": {"Rb1": {"Vzz_1e21_V_per_m2": 1.77, "asymmetry": 0.48, "isotope": "87Rb", "quadrupole_coupling_size_MHz": 5.72, "highest_NQR_line_MHz": 2.97}, "Rb2": {"Vzz_1e21_V_per_m2": 1.52, "asymmetry": 0.09, "isotope": "87Rb", "quadrupole_coupling_size_MHz": 4.91, "highest_NQR_line_MHz": 2.46}, "Rb3": {"Vzz_1e21_V_per_m2": 1.18, "asymmetry": 0.06, "isotope": "87Rb", "quadrupole_coupling_size_MHz": 3.81, "highest_NQR_line_MHz": 1.91}, "Gd": {"Vzz_1e21_V_per_m2": 1.54, "asymmetry": 0.99, "isotope": "155Gd", "quadrupole_coupling_size_MHz": 47.2, "highest_NQR_line_MHz": 27.2}, "I1": {"Vzz_1e21_V_per_m2": 11.3, "asymmetry": 0.47, "Vzz_axis": "towards a neighbouring Gd", "isotope": "127I", "quadrupole_coupling_size_MHz": 188, "highest_NQR_line_MHz": 54.3}, "I2": {"Vzz_1e21_V_per_m2": 11.5, "asymmetry": 0.42, "Vzz_axis": "towards a neighbouring Gd", "isotope": "127I", "quadrupole_coupling_size_MHz": 191, "highest_NQR_line_MHz": 55.6}, "I3": {"Vzz_1e21_V_per_m2": 15.3, "asymmetry": 0.06, "Vzz_axis": "towards a neighbouring Gd", "isotope": "127I", "quadrupole_coupling_size_MHz": 255, "highest_NQR_line_MHz": 76.4}}}, "structure": {"cell": {"a": 8.863, "b": 14.836, "c": 8.378, "beta": 111.33}, "sites": [["Rb", "2a", 0, 0, 0], ["Rb", "2a", 0, 0.324, 0], ["Rb", "2b", 0, 0.8481, 0.5], ["Gd", "2a", 0, 0.6598, 0], ["I", "4c", 0.1973, 0.6596, 0.7657], ["I", "4c", 0.2243, 0.8049, 0.2272], ["I", "4c", 0.2244, 0.5163, 0.2326]], "relaxed_in": "r²SCAN+rVV10", "starting_structure": "a calculated one, made by putting other elements into a structure from the Materials Project or the Crystallography Open Database and relaxing it with the learned potential PET-OMat"}, "ground_state": {"method": "r²SCAN+rVV10", "program": "dft", "energy_above_hull_meV_per_atom": 56, "magnetic_order": "ferromagnetic", "kind_of_order_is_decided_in_this_method": false}, "notes_on_the_results": {"notes": ["By Löwdin's projections, I1's p orbital along the axis of Vzz holds 1.78 electrons, and the two across it 1.88 each on average; I2's p orbital along the axis of Vzz holds 1.78 electrons, and the two across it 1.89 each on average; I3's p orbital along the axis of Vzz holds 1.77 electrons, and the two across it 1.89 each on average. These counts move charge from anions to cations, so they compare only between sites with like neighbours, and to about 0.03 electron. In our tests an imbalance of under 0.2 electron followed the gradient poorly.", "Where the asymmetry is near 1, Vzz's sign and axis say little.", "The remaining notes are on the crystal's structure and ground state.", "Another structure of this formula, one from our own calculations in space group P-31c, lies 13 meV per atom below the crystal.", "The magnetic order is undecided, since the lowest states are too close to rank with confidence. The spins lie 8.4 Å or more apart and hardly couple, so they would be paramagnetic at all but the lowest temperatures."]}, "run_times": {"this_property": ["r²SCAN+rVV10 single point with electric field gradients (10 atoms, 96 k-points, spin-polarised): 2.1 min on 16 vCPUs (Intel Xeon).", "r²SCAN+rVV10 single point (10 atoms, 96 k-points, spin-polarised): 2.1 min on 16 vCPUs (Intel Xeon).", "Together these used 67 vCPU-minutes."]}}